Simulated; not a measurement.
{"fragment": "SiH3", "formula": "SiH3", "face": "δ-Ni₂Si(100)", "about": "Part of a network of reactions for the thermal atomic layer deposition of Ni2Si on itself. The slab was cut from the crystal at rev-vdW-DF2's lattice (a = 5.016, b = 3.715, c = 7.040 Å), and is 6.9 Å thick, with its lowest 44% of atoms held and Ni outermost. In rev-vdW-DF2 it had the lowest surface energy, by only 1 to 3%, of 57 endings of 9 low-index faces that aren't polar, each in its smallest cell, at chemical potentials midway between those of the film's equilibria with its two neighbouring solids. In rev-vdW-DF2's tests of this slab with Cl, CO and an adatom, a finer k-mesh than the energies' moved an energy of adsorption by up to 0.007 eV (0.5%), a wider cell (where the site was the same) by 0.009 eV (0.7%), and more held layers by 0.07 eV (5.0%), where the percentages are of those energies' mean size. The film is taken to be this form of the crystal, though it may grow in another, or be amorphous.", "method": "Plane-wave PAW DFT. rev-vdW-DF2 made the structures and vibrations, from starts that learned potentials proposed, and r²SCAN+rVV10, optB88-vdW and RPBE are single points on those structures. optB88-vdW is close kin to rev-vdW-DF2, so their agreement shows little, and RPBE has no dispersion, so it binds large fragments too weakly. A star marks what is adsorbed. Each fragment is alone in its cell on a clean face, where a film that grows is crowded and rough. Energies are electronic, with no zero-point energy unless they say so. The slab is Ni48Si24, with its lowest 32 atoms held, in a cell of 1.05 nm² by 22.5 Å, with a dipole correction. Its k-mesh is 2×2 shifted for structures and 3×3 for energies, which are extrapolated from a Gaussian smearing of 0.2 eV. Each energy had a search for lower electronic states. rev-vdW-DF2's also tested for a magnet, and the other methods have spin only where it found one. Free molecules and solids were relaxed in rev-vdW-DF2 too, in cells and meshes of their own, and each method has one cutoff for them and the slab. Atoms count as bonded within 1.22 times the sum of their covalent radii plus 0.1 Å, and hollows of different stacking aren't told apart. Wavenumbers are with the slab held still, so by the reduced mass the stretch of a bond to one of its atoms is too low, by up to about half where that atom is much the lighter.", "search": "The learned potential PET-MAD relaxed 32 starts, which were made by docking it at random sites. It then tried 16 changes to the lowest. Another learned potential relaxed 96 more starts. DFT relaxed 2 of the proposed structures.", "known_errors": ["Against 9 binding energies of H, O and small molecules on Ru, Rh and Ir, derived from measurements, the mean absolute error was 0.33 eV (29% of the mean size) in rev-vdW-DF2, 0.49 (43%) in r²SCAN+rVV10, 0.33 (29%) in optB88-vdW and 0.29 (25%) in RPBE. In rev-vdW-DF2, all of them were too strong. RPBE's error is mostly that of NH₃ and two alkanes, which it binds too weakly or not at all. In rev-vdW-DF2, 7 differences between them of over 0.2 eV (0.61 on average) were 25% off, and 100% had the right sign. So rev-vdW-DF2 missed our pass mark (0.2 eV and 25%, with differences under 50% off and 85% right in sign). Trends between faces are barely tested. No measured case had a halogen, a precursor or a large ligand, or was on Mo or a compound.", "A random 75 early fragments were searched again, about three times as hard and from another seed. In rev-vdW-DF2 that found a state over 0.1 eV lower (3% of a mean formation energy) in 6 of them, by at most 0.8 eV. The larger ones among them had had about 50 to 65 starts on PET-MAD, where later ones have 112."], "formation_energy_eV": {"reaction": "SiH4(g) → SiH3* + 0.5 H2(g)", "rev-vdW-DF2": -1.87, "r²SCAN+rVV10": -2.19, "optB88-vdW": -1.64, "RPBE": -1.3, "range": "0.89 eV, 51% of their mean size (0.55 eV without RPBE)", "signs": "agree"}, "in_rev-vdW-DF2": {"bonded": "Si to 3 Ni; H to 1 Ni (×2)", "bonds_to_the_slab_Å": {"Si1–Ni(s)": [2.25, 2.25, 2.43], "H2–Ni(s)": [1.64], "H3–Ni(s)": [1.64]}, "own_bonds_Å": {"Si1–H2": 1.66, "Si1–H3": 1.66, "Si1–H4": 1.49}, "bader_charge_e": 0.13, "bader_charges_e": {"Si1": 1.78, "H2": -0.51, "H3": -0.51, "H4": -0.63}, "work_function_eV": {"clean": 4.95, "with_it": 4.89}, "d_band_centre_of_the_bonded_atoms_when_clean_eV": -1.52, "largest_move_of_a_slab_atom_Å": 0.34, "wavenumbers_cm-1": "160 268 292 487 494 648 709 1075 1175 1500 1502 2159", "poses_and_their_eV_above_it_on_the_structures_mesh": [["Si to 3 Ni; H to 1 Ni (×2)", 0.0], ["Si to 2 Ni and 1 Si; H to 1 Ni (×2)", 0.28]], "structure_Å": "Si1 0.00 0.00 1.09; H2 1.57 -0.17 1.60; H3 -0.25 1.56 1.60; H4 -0.80 -0.84 2.02; Ni(s) -0.13 -0.14 -1.33; Ni(s) 1.90 -0.63 0.06; Ni(s) -0.73 1.86 0.06"}, "run_times": ["a search for a fragment's poses with the learned potential PET-MAD (76 atoms): 239 s on 16 vCPUs (AMD EPYC).", "relaxations with a learned potential, and not DFT (76 atoms): 11 s on one shared H100.", "rev-vdW-DF2 relaxation of a slab, 3 runs (72 to 76 atoms): 23 to 71 s each on 16 vCPUs (AMD EPYC).", "rev-vdW-DF2 single point on a slab, with a search for lower electronic states, 3 runs (72 to 76 atoms): 21 to 217 s each on 16 vCPUs (AMD EPYC).", "r²SCAN+rVV10 single point on a slab, with a search for lower electronic states, 2 runs (72 to 76 atoms): 89 to 161 s each on 16 vCPUs (AMD EPYC, Intel Xeon).", "optB88-vdW single point on a slab, with a search for lower electronic states, 2 runs (72 to 76 atoms): 32 to 38 s each on 16 vCPUs (AMD EPYC).", "RPBE single point on a slab, with a search for lower electronic states, 2 runs (72 to 76 atoms): 26 to 63 s each on 16 vCPUs (AMD EPYC).", "rev-vdW-DF2 force constants of an adsorbate by finite differences in the DFT code (76 atoms): 210 s on 16 vCPUs (AMD EPYC)."]}